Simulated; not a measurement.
{"formula": "La6Co3Ga", "space_group": "P2_1/m", "property": "relaxed structure and formation energy", "method": {"name": "r²SCAN", "program": "dft", "known_error": "On alloys and other crystals with few anions or none in our tests, it missed measured formation enthalpies by 0.05 eV per atom and volumes by 1.5% on average. Its competing phases and elements may have used any of our builds. Put on one zero, their energies agreed within 0.13 meV per atom in nine of ten, but about one magnetic run in fifty ended in another state."}, "notes": ["A learned potential took the relaxation's first steps, and DFT finished it. No distortion of lower symmetry was looked for, except any that an order of spins or orbitals brings, so the crystal may be unstable against one.", "The hull is built from a list of measured and predicted phases of these elements, in the same method. Most of those were relaxed by a learned potential and then loosely by DFT, which in a few left the potential's cell as it was.", "In our tests the cohesive energies of 22 transition metals missed by 0.4 eV per atom on average, and a compound carries its elements' errors in proportion.", "The states at the Fermi level are averaged over about 0.1 eV.", "A label such as La1 counts that element's sites, in the structure's order.", "The formation energy is relative to double hcp La, ferromagnetic fcc Co (lower in r²SCAN than its usual form) and α-Ga.", "Our list of phases has no other structure of this formula, so none was compared.", "r²SCAN puts the magnetic metals Cr, Fe and Co too low in energy beside many of their compounds, so one that has been made can seem unstable, most of all where that element is among its competing phases. In our tests, the formation energies of CoSb, Co₂P, Zr₂Co, HfCo₂, FeGe, FeSi and Cr₃Si lay about 0.1 to 0.2 eV per atom above measured ones, but those of Pt's alloys with Cr or Fe (CrPt₃, FePt, FePt₃ and Fe₃Pt) lay about as far below."], "structure": {"cell": {"a": 11.776, "b": 3.979, "c": 12.435, "beta": 108.79}, "sites": [["La", "2e", 0.0426, 0.25, 0.401], ["La", "2e", 0.099, 0.25, 0.9335], ["La", "2e", 0.3621, 0.25, 0.5356], ["La", "2e", 0.583, 0.25, 0.9153], ["La", "2e", 0.716, 0.25, 0.2291], ["La", "2e", 0.7884, 0.25, 0.7483], ["Co", "2e", 0.0408, 0.25, 0.1649], ["Co", "2e", 0.3404, 0.25, 0.9106], ["Co", "2e", 0.8156, 0.25, 0.5071], ["Ga", "2e", 0.4472, 0.25, 0.3009]], "relaxed_in": "r²SCAN", "before_relaxation": {"source": "a guess, made by putting other elements into a known structure and scaling its cell", "space_group": "P2_1/m", "cell": {"a": 11.782, "b": 4.143, "c": 12.093, "beta": 108.66}, "sites": [["La", "2e", 0.0357, 0.25, 0.3927], ["La", "2e", 0.1055, 0.25, 0.9429], ["La", "2e", 0.3695, 0.25, 0.5356], ["La", "2e", 0.5768, 0.25, 0.9114], ["La", "2e", 0.7083, 0.25, 0.2415], ["La", "2e", 0.7805, 0.25, 0.738], ["Co", "2e", 0.0538, 0.25, 0.1646], ["Co", "2e", 0.3415, 0.25, 0.9174], ["Co", "2e", 0.8095, 0.25, 0.5026], ["Ga", "2e", 0.451, 0.25, 0.3009]]}}, "values": {"formation_energy_eV_per_atom": -0.047, "energy_above_hull_meV_per_atom": 149, "cohesive_energy_eV_per_atom": 4.11, "band_gap_eV": 0.0, "states_at_fermi_level_per_eV_per_atom": 0.79, "unenhanced_sommerfeld_coefficient_mJ_per_K2_per_mol_of_atoms": 1.85, "density_g_per_cm3": 6.5, "volume_Å3_per_atom": 27.58, "magnetic_order": "none", "dimensions_of_bonding": 3, "is_polar": false, "nearest_neighbours_Å": {"La–Co": 2.58, "La–Ga": 3.19}, "neighbours": {"La1": "4 Co (2 at 2.61, 1 at 2.93 and 1 at 3.34 Å, the nearest two 99° apart) and 8 La at 3.55 to 3.98 Å", "La2": "4 Co (2 at 2.62, 1 at 2.95 and 1 at 3.16 Å, the nearest two 99° apart) and 7 La at 3.64 to 3.98 Å", "La3": "2 Co at 2.81 Å (90° apart), 3 Ga (2 at 3.19 and 1 at 3.38 Å) and 7 La at 3.59 to 3.98 Å", "La4": "3 Co (1 at 2.84 and 2 at 2.86 Å), 2 Ga at 3.27 Å and 8 La at 3.66 to 3.98 Å", "La5": "3 Co (2 at 2.58 and 1 at 3.27 Å, the nearest two 101° apart), 1 Ga at 3.56 Å and 10 La at 3.71 to 3.98 Å", "La6": "3 Co (2 at 2.79 and 1 at 3.12 Å), 2 Ga at 3.31 Å and 8 La at 3.64 to 3.98 Å", "Co1": "6 La at 2.62 to 3.16 Å [octahedron, uneven bonds, angles 81 to 106°]", "Co2": "6 La at 2.58 to 2.95 Å [octahedron, uneven bonds, angles 85 to 101°]", "Co3": "7 La at 2.61 to 3.34 Å", "Ga": "8 La at 3.19 to 3.56 Å"}, "shortest_distances_of_other_pairs_Å": {"Co–Co": 3.98, "Ga–Ga": 3.98}, "lowest_mixture_of_other_formulas": [{"formula": "LaCo", "space_group": "P6_3/mmc", "share_of_atoms": 0.489, "formation_energy_eV_per_atom": -0.07, "structure_is_from": "our own calculations"}, {"formula": "La8CoGa3", "space_group": "P6_3mc", "share_of_atoms": 0.4, "formation_energy_eV_per_atom": -0.391, "structure_is_by_analogy": true}, {"formula": "La4Co", "space_group": "I4_1/amd", "share_of_atoms": 0.111, "formation_energy_eV_per_atom": -0.05, "structure_is_from": "Alexandria"}], "energy_above_that_mixture_meV_per_atom": 149}, "notes_on_the_results": {"notes": ["No lower state came from starting with parallel spins."]}, "run_times": {"relaxation_and_ground_state": ["The learned potential PET-OMat, first guess at the structure, which DFT may not use (20 atoms): 10 s on 4 vCPUs (AMD EPYC).", "r²SCAN single point (20 atoms, 18 k-points, spin-polarised): 77 s on 4 vCPUs (Intel Xeon).", "r²SCAN single point, 4 runs (20 atoms): from 18 s (90 k-points, light settings) to 49 s (90 k-points, spin-polarised, light settings) on 16 vCPUs (Intel Xeon), summing to 2.7 min.", "r²SCAN relaxation (20 atoms, 72 k-points, 7 steps): 82 s on 16 vCPUs (Intel Xeon).", "r²SCAN single point with band energies (20 atoms, 90 k-points, bands at 156 k-points): 98 s on 16 vCPUs (Intel Xeon).", "Together these used 96 vCPU-minutes."]}}